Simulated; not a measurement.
{"series": "on β-Si₃N₄(0001) with 6.0 NH₂ and 6.0 NH per nm²: first a precursor of Si binds at N–H and loses Cl as HCl; and in this step NH₃ replaces the grafted group's Cl with NH₂, releasing HCl", "what_changes": "the rest of the precursor", "about": "These values are gathered from the members' own records, and the series may have further members that aren't given here. A pair of members is compared in the methods that have both. The methods disagree on it if two put it in opposite orders, each by more than any stated margin, and it's otherwise too close to tell if one is within that margin. Signs are counted likewise. A percentage is null where the mean size is within the margin. Agreement between methods doesn't show that they're right.", "quantities": [{"quantity": "the barrier from the lowest earlier minimum on the surface to the saddle, in eV"}, {"quantity": "the largest rise on the whole way from the reactants to the products, any desorption included, in eV", "methods_and_checks": ["Plane-wave PAW DFT on slabs in the DFT code, with no zero-point terms. A learned potential proposed the structures, r²SCAN+rVV10 converged them, and any other method is a single point on those. This sort of step missed our check against measurements. Against 4 measured apparent activation energies, of silanes with silica's OH and of water with Al–CH₃, with zero-point terms added, r²SCAN+rVV10 was off by 0.27 eV on average (31% of their mean size), and too low in 2. On the same structures the error was 0.26 eV (30%) in HSE06-D3(BJ), 0.28 eV (33%) in rev-vdW-DF2, 0.48 eV (56%) in RPBE. Of 5 differences over 0.3 eV between those cases, r²SCAN+rVV10 had the right sign in 3, and was off by 0.45 eV (55%) on average. One reference was measured in supercritical CO₂, and one is our slope through two measured rates. No barrier of a metal precursor, or on a nitride, was checked. As a rough test of energies, one molecule's ligand exchanges in r²SCAN+rVV10 released this share of a whole cycle's measured heat, which includes the film's condensation: 72% for Al₂O₃. RPBE has no dispersion term, so can put a state that dispersion binds, as it does a large adsorbed molecule, far too high. The methods' agreement is therefore also counted without it. A value “on a cluster” is a hybrid's on the slab, corrected to the named method on a cluster that is cut from it, and so isn't independent of that hybrid's."], "members": [{"member": "SiCl₄", "r²SCAN+rVV10": 1.14, "CCSD(T) on a cluster": 0.96, "HSE06-D3(BJ)": 1.17, "rev-vdW-DF2": 1.05, "RPBE": 0.7, "ωB97M-V": 1.01}, {"member": "SiHCl₃", "r²SCAN+rVV10": 0.92, "CCSD(T) on a cluster": 0.77, "HSE06-D3(BJ)": 0.94, "rev-vdW-DF2": 0.83, "RPBE": 0.58, "ωB97M-V": 0.82}, {"member": "SiH₂Cl₂", "r²SCAN+rVV10": 0.92, "CCSD(T) on a cluster": 0.84, "HSE06-D3(BJ)": 0.95, "rev-vdW-DF2": 0.88, "RPBE": 0.73, "ωB97M-V": 0.88}, {"member": "Si₂Cl₆", "note": "Its value was withheld."}], "agreement": {"margin": 0.03, "all methods but CCSD(T) on a cluster and RPBE": {"on_each_member's_sign": {"agree": 3, "disagree": 0}, "on_each_pair's_order": {"agree": 2, "disagree": 0, "too_close_to_tell": 1}}, "all methods": {"on_each_member's_sign": {"agree": 3, "disagree": 0}, "on_each_pair's_order": {"agree": 1, "disagree": 0, "too_close_to_tell": 2}}, "HSE06-D3(BJ) against r²SCAN+rVV10": {"on_each_member's_sign": {"agree": 3, "disagree": 0}, "on_each_pair's_order": {"agree": 2, "disagree": 0, "too_close_to_tell": 1}, "mean_difference": 0.0267, "mean_absolute_difference_as_percent_of_the_mean_size": 2.7, "mean_absolute_difference_in_changes_between_members_as_percent_of_their_mean_size": 4.5}, "rev-vdW-DF2 against r²SCAN+rVV10": {"on_each_member's_sign": {"agree": 3, "disagree": 0}, "on_each_pair's_order": {"agree": 2, "disagree": 0, "too_close_to_tell": 1}, "mean_difference": -0.0733, "mean_absolute_difference_as_percent_of_the_mean_size": 7.4, "mean_absolute_difference_in_changes_between_members_as_percent_of_their_mean_size": 22.7}, "ωB97M-V against r²SCAN+rVV10": {"on_each_member's_sign": {"agree": 3, "disagree": 0}, "on_each_pair's_order": {"agree": 2, "disagree": 0, "too_close_to_tell": 1}, "mean_difference": -0.09, "mean_absolute_difference_as_percent_of_the_mean_size": 9.1, "mean_absolute_difference_in_changes_between_members_as_percent_of_their_mean_size": 40.9}, "CCSD(T) on a cluster against r²SCAN+rVV10": {"on_each_member's_sign": {"agree": 3, "disagree": 0}, "on_each_pair's_order": {"agree": 2, "disagree": 0, "too_close_to_tell": 1}, "mean_difference": -0.137, "mean_absolute_difference_as_percent_of_the_mean_size": 13.8, "mean_absolute_difference_in_changes_between_members_as_percent_of_their_mean_size": 45.5}, "RPBE against r²SCAN+rVV10": {"on_each_member's_sign": {"agree": 3, "disagree": 0}, "on_each_pair's_order": {"agree": 1, "disagree": 0, "too_close_to_tell": 2}, "mean_difference": -0.323, "mean_absolute_difference_as_percent_of_the_mean_size": 32.6, "mean_absolute_difference_in_changes_between_members_as_percent_of_their_mean_size": 113.6}}}, {"quantity": "the saddle's energy from the gas, in eV"}, {"quantity": "the adsorption energy, in eV", "methods_and_checks": ["Plane-wave PAW DFT on slabs in the DFT code, with no zero-point terms. A learned potential proposed the structures, r²SCAN+rVV10 converged them, and any other method is a single point on those. This sort of step missed our check against measurements. Against 4 measured apparent activation energies, of silanes with silica's OH and of water with Al–CH₃, with zero-point terms added, r²SCAN+rVV10 was off by 0.27 eV on average (31% of their mean size), and too low in 2. On the same structures the error was 0.26 eV (30%) in HSE06-D3(BJ), 0.28 eV (33%) in rev-vdW-DF2, 0.48 eV (56%) in RPBE. Of 5 differences over 0.3 eV between those cases, r²SCAN+rVV10 had the right sign in 3, and was off by 0.45 eV (55%) on average. One reference was measured in supercritical CO₂, and one is our slope through two measured rates. No barrier of a metal precursor, or on a nitride, was checked. As a rough test of energies, one molecule's ligand exchanges in r²SCAN+rVV10 released this share of a whole cycle's measured heat, which includes the film's condensation: 72% for Al₂O₃. RPBE has no dispersion term, so can put a state that dispersion binds, as it does a large adsorbed molecule, far too high. The methods' agreement is therefore also counted without it. A value “on a cluster” is a hybrid's on the slab, corrected to the named method on a cluster that is cut from it, and so isn't independent of that hybrid's."], "members": [{"member": "SiCl₄", "r²SCAN+rVV10": -0.36, "CCSD(T) on a cluster": -0.32, "HSE06-D3(BJ)": -0.33, "rev-vdW-DF2": -0.28, "RPBE": 0.24, "ωB97M-V": -0.34}, {"member": "SiHCl₃", "r²SCAN+rVV10": -0.43, "CCSD(T) on a cluster": -0.34, "HSE06-D3(BJ)": -0.43, "rev-vdW-DF2": -0.35, "RPBE": 0.26, "ωB97M-V": -0.37}, {"member": "SiH₂Cl₂", "r²SCAN+rVV10": -0.32, "CCSD(T) on a cluster": -0.28, "HSE06-D3(BJ)": -0.32, "rev-vdW-DF2": -0.29, "RPBE": -0.01, "ωB97M-V": -0.3}, {"member": "Si₂Cl₆", "note": "Its own record lists a doubt.", "r²SCAN+rVV10": -0.59, "CCSD(T) on a cluster": -0.47, "HSE06-D3(BJ)": -0.54, "rev-vdW-DF2": -0.5, "RPBE": 0.12, "ωB97M-V": -0.54}], "agreement": {"margin": 0.03, "all methods but CCSD(T) on a cluster and RPBE": {"on_each_member's_sign": {"agree": 4, "disagree": 0}, "on_each_pair's_order": {"agree": 4, "disagree": 0, "too_close_to_tell": 2}}, "all methods": {"on_each_member's_sign": {"agree": 0, "disagree": 3, "too_close_to_tell": 1}, "on_each_pair's_order": {"agree": 2, "disagree": 3, "too_close_to_tell": 1}}, "HSE06-D3(BJ) against r²SCAN+rVV10": {"on_each_member's_sign": {"agree": 4, "disagree": 0}, "on_each_pair's_order": {"agree": 5, "disagree": 0, "too_close_to_tell": 1}, "mean_difference": 0.02, "mean_absolute_difference_as_percent_of_the_mean_size": 4.7, "mean_absolute_difference_in_changes_between_members_as_percent_of_their_mean_size": 20.5}, "rev-vdW-DF2 against r²SCAN+rVV10": {"on_each_member's_sign": {"agree": 4, "disagree": 0}, "on_each_pair's_order": {"agree": 5, "disagree": 0, "too_close_to_tell": 1}, "mean_difference": 0.07, "mean_absolute_difference_as_percent_of_the_mean_size": 16.5, "mean_absolute_difference_in_changes_between_members_as_percent_of_their_mean_size": 20.5}, "ωB97M-V against r²SCAN+rVV10": {"on_each_member's_sign": {"agree": 4, "disagree": 0}, "on_each_pair's_order": {"agree": 5, "disagree": 0, "too_close_to_tell": 1}, "mean_difference": 0.0375, "mean_absolute_difference_as_percent_of_the_mean_size": 8.8, "mean_absolute_difference_in_changes_between_members_as_percent_of_their_mean_size": 17.0}, "CCSD(T) on a cluster against r²SCAN+rVV10": {"on_each_member's_sign": {"agree": 4, "disagree": 0}, "on_each_pair's_order": {"agree": 5, "disagree": 0, "too_close_to_tell": 1}, "mean_difference": 0.0725, "mean_absolute_difference_as_percent_of_the_mean_size": 17.1, "mean_absolute_difference_in_changes_between_members_as_percent_of_their_mean_size": 33.0}, "RPBE against r²SCAN+rVV10": {"on_each_member's_sign": {"agree": 0, "disagree": 3, "too_close_to_tell": 1}, "on_each_pair's_order": {"agree": 2, "disagree": 3, "too_close_to_tell": 1}, "mean_difference": 0.578, "mean_absolute_difference_as_percent_of_the_mean_size": 135.9, "mean_absolute_difference_in_changes_between_members_as_percent_of_their_mean_size": 146.6}}}, {"quantity": "the reaction energy, in eV", "methods_and_checks": ["Plane-wave PAW DFT on slabs in the DFT code, with no zero-point terms. A learned potential proposed the structures, r²SCAN+rVV10 converged them, and any other method is a single point on those. This sort of step missed our check against measurements. Against 4 measured apparent activation energies, of silanes with silica's OH and of water with Al–CH₃, with zero-point terms added, r²SCAN+rVV10 was off by 0.27 eV on average (31% of their mean size), and too low in 2. On the same structures the error was 0.26 eV (30%) in HSE06-D3(BJ), 0.28 eV (33%) in rev-vdW-DF2, 0.48 eV (56%) in RPBE. Of 5 differences over 0.3 eV between those cases, r²SCAN+rVV10 had the right sign in 3, and was off by 0.45 eV (55%) on average. One reference was measured in supercritical CO₂, and one is our slope through two measured rates. No barrier of a metal precursor, or on a nitride, was checked. As a rough test of energies, one molecule's ligand exchanges in r²SCAN+rVV10 released this share of a whole cycle's measured heat, which includes the film's condensation: 72% for Al₂O₃. RPBE has no dispersion term, so can put a state that dispersion binds, as it does a large adsorbed molecule, far too high. The methods' agreement is therefore also counted without it. A value “on a cluster” is a hybrid's on the slab, corrected to the named method on a cluster that is cut from it, and so isn't independent of that hybrid's."], "members": [{"member": "SiCl₄", "r²SCAN+rVV10": 0.29, "CCSD(T) on a cluster": 0.25, "HSE06-D3(BJ)": 0.32, "rev-vdW-DF2": 0.28, "RPBE": 0.28, "ωB97M-V": 0.26}, {"member": "SiHCl₃", "r²SCAN+rVV10": 0.42, "HSE06-D3(BJ)": 0.45, "rev-vdW-DF2": 0.41, "RPBE": 0.46, "ωB97M-V": 0.39}, {"member": "SiH₂Cl₂", "r²SCAN+rVV10": 0.61, "CCSD(T) on a cluster": 0.56, "HSE06-D3(BJ)": 0.63, "rev-vdW-DF2": 0.59, "RPBE": 0.64, "ωB97M-V": 0.58}, {"member": "Si₂Cl₆", "note": "Its own record lists a doubt.", "r²SCAN+rVV10": 0.25, "HSE06-D3(BJ)": 0.28, "rev-vdW-DF2": 0.23, "RPBE": 0.25, "ωB97M-V": 0.22}], "agreement": {"margin": 0.03, "all methods but CCSD(T) on a cluster and RPBE": {"on_each_member's_sign": {"agree": 4, "disagree": 0}, "on_each_pair's_order": {"agree": 6, "disagree": 0}}, "all methods": {"on_each_member's_sign": {"agree": 4, "disagree": 0}, "on_each_pair's_order": {"agree": 5, "disagree": 0, "too_close_to_tell": 1}}, "HSE06-D3(BJ) against r²SCAN+rVV10": {"on_each_member's_sign": {"agree": 4, "disagree": 0}, "on_each_pair's_order": {"agree": 6, "disagree": 0}, "mean_difference": 0.0275, "mean_absolute_difference_as_percent_of_the_mean_size": 7.0, "mean_absolute_difference_in_changes_between_members_as_percent_of_their_mean_size": 2.5}, "rev-vdW-DF2 against r²SCAN+rVV10": {"on_each_member's_sign": {"agree": 4, "disagree": 0}, "on_each_pair's_order": {"agree": 6, "disagree": 0}, "mean_difference": -0.015, "mean_absolute_difference_as_percent_of_the_mean_size": 3.8, "mean_absolute_difference_in_changes_between_members_as_percent_of_their_mean_size": 3.3}, "ωB97M-V against r²SCAN+rVV10": {"on_each_member's_sign": {"agree": 4, "disagree": 0}, "on_each_pair's_order": {"agree": 6, "disagree": 0}, "mean_difference": -0.03, "mean_absolute_difference_as_percent_of_the_mean_size": 7.6, "mean_absolute_difference_in_changes_between_members_as_percent_of_their_mean_size": 0.0}, "RPBE against r²SCAN+rVV10": {"on_each_member's_sign": {"agree": 4, "disagree": 0}, "on_each_pair's_order": {"agree": 5, "disagree": 0, "too_close_to_tell": 1}, "mean_difference": 0.015, "mean_absolute_difference_as_percent_of_the_mean_size": 5.1, "mean_absolute_difference_in_changes_between_members_as_percent_of_their_mean_size": 14.9}, "CCSD(T) on a cluster against r²SCAN+rVV10": {"on_each_member's_sign": {"agree": 2, "disagree": 0}, "on_each_pair's_order": {"agree": 1, "disagree": 0}, "mean_difference": -0.045, "mean_absolute_difference_as_percent_of_the_mean_size": 10.0, "mean_absolute_difference_in_changes_between_members_as_percent_of_their_mean_size": 3.1}}}]}